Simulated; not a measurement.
{"formula": "W5N6", "space_group": "P6_3/mcm", "property": "Raman spectrum", "method": {"name": "harmonic modes at Γ, from force constants by perturbation theory in r²SCAN", "program": "The DFT code, with our own scripts for the modes and their symmetries", "known_error": "In our tests on 8 metals, half of 23 measured Raman lines were met within 2.1%, but three were 13 to 15% off."}, "notes": ["Only a few kinds of bond are examined in naming a mode's motion, so it may also stretch others.", "The lines' areas aren't calculated.", "The k-points can move a metal's low modes far: in our tests a denser mesh raised one by half in one metal, and made a large imaginary one real in another.", "The values leave out spin–orbit coupling."], "caution": "Some of these results are doubtful; see the notes after them.", "values": {"lines_allowed_by_symmetry": 13, "strongest_line_cm-1": null, "strongest_line_percent_of_area": null, "strongest_line_efficiency_1e-9_per_cm_per_sr": null, "total_efficiency_1e-9_per_cm_per_sr": null, "lines": [{"frequency_cm-1": 102, "symmetry": "E2g", "kinetic_energy_and_motion": "W 92%"}, {"frequency_cm-1": 170, "symmetry": "E1g", "kinetic_energy_and_motion": "W 100%"}, {"frequency_cm-1": 171, "symmetry": "E2g", "kinetic_energy_and_motion": "W 100%"}, {"frequency_cm-1": 259, "symmetry": "E2g", "kinetic_energy_and_motion": "W 98%"}, {"frequency_cm-1": 266, "symmetry": "E2g", "kinetic_energy_and_motion": "W 99%"}, {"frequency_cm-1": 500, "symmetry": "E1g", "kinetic_energy_and_motion": "N 100%; stretches W–N"}, {"frequency_cm-1": 545, "symmetry": "E2g", "kinetic_energy_and_motion": "N 93%; stretches W–N"}, {"frequency_cm-1": 568, "symmetry": "E1g", "kinetic_energy_and_motion": "N 100%; stretches W–N"}, {"frequency_cm-1": 575, "symmetry": "E2g", "kinetic_energy_and_motion": "N 97%; stretches W–N"}, {"frequency_cm-1": 616, "symmetry": "A1g", "kinetic_energy_and_motion": "N 100%"}, {"frequency_cm-1": 620, "symmetry": "E1g", "kinetic_energy_and_motion": "N 100%; stretches W–N"}, {"frequency_cm-1": 654, "symmetry": "E2g", "kinetic_energy_and_motion": "N 99%; stretches W–N"}, {"frequency_cm-1": 713, "symmetry": "A1g", "kinetic_energy_and_motion": "N 100%; stretches W–N"}], "optical_modes_by_where_symmetry_allows_them": {"Raman": "2A1g + 4E1g + 7E2g", "infrared": "4A2u + 6E1u", "neither Raman nor infrared": "2A1u + 2A2g + 3B1g + 3B1u + 4B2g + B2u + 4E2u"}}, "structure": {"cell": {"a": 4.876, "c": 11.231}, "sites": [["W", "2a", 0, 0, 0.25], ["W", "4c", "1/3", "2/3", 0.25], ["W", "4d", "1/3", "2/3", 0], ["N", "12k", 0.3331, 0, 0.1311]], "relaxed_in": "r²SCAN", "starting_structure": "a calculated one from the Open Quantum Materials Database"}, "ground_state": {"method": "r²SCAN", "program": "dft", "energy_above_hull_meV_per_atom": 10, "magnetic_order": "none"}, "notes_on_the_results": {"notes": ["In r²SCAN the crystal has no gap, so any laser would be in resonance.", "A separate calculation of its harmonic spectrum, by frozen waves, found no imaginary mode at its own wavevectors."]}, "run_times": {"this_property": ["r²SCAN DFPT Γ-point phonons with their ground state (22 atoms, 500 k-points): 30 min on 16 vCPUs (Intel Xeon)."]}}